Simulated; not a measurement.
{"formula": "C10H24N2NiO6", "space_group": "C2", "property": "effective masses", "method": {"name": "r²SCAN+rVV10 without spin–orbit coupling or phonons, as the bare bands' conductivity masses, averaged over each edge's carriers at 300 K", "program": "The DFT code and BoltzTraP2 26.3.1"}, "notes": ["A carrier's mass is the harmonic mean over directions.", "The distance to the next band is the least at one k-point, among the states within 0.1 eV of the edge.", "A density-of-states mass is that of one band with both spins which would hold as many carriers.", "The moments are held in their order, which a real crystal may have lost at 300 K. Another order, even of nearly the same energy, can halve or double a heavy mass.", "Values are capped at 50 mₑ. A heavier mass is only rough, and the interpolation's noise can make it far too light.", "Coordinates of k are in the reciprocal axes of the conventional cell.", "The remaining notes are on the crystal's structure and ground state.", "Without a U, the gap in r²SCAN+rVV10 of a compound with moments on an open d shell can be several times too narrow.", "r²SCAN+rVV10 can choose the wrong magnetic order, or give one to a crystal that really has none."], "caution": "Some of these results are doubtful; see the notes after them.", "structure": {"cell": {"a": 9.613, "b": 6.346, "c": 12.827, "beta": 110.71}, "sites": [["N", "4c", 0.1583, 0.0007, 0.1587], ["H", "4c", 0.0511, 0.9904, 0.4377], ["H", "4c", 0.036, 0.1303, 0.3159], ["H", "4c", 0.0704, 0.8989, 0.6932], ["H", "4c", 0.0891, 0.3355, 0.901], ["H", "4c", 0.093, 0.3502, 0.6035], ["H", "4c", 0.128, 0.1265, 0.1951], ["H", "4c", 0.1592, 0.6823, 0.3734], ["H", "4c", 0.1687, 0.4378, 0.5039], ["H", "4c", 0.1771, 0.6005, 0.6174], ["H", "4c", 0.2297, 0.2286, -0.0057], ["H", "4c", 0.2407, 0.703, 0.2159], ["H", "4c", 0.2664, 0.0251, 0.1659], ["Ni", "2a", 0, 0.0017, 0], ["C", "4c", -0.0063, 0.6848, 0.8432], ["C", "4c", 0.0379, 0.9716, 0.3501], ["C", "4c", 0.1498, 0.805, 0.218], ["C", "4c", 0.1655, 0.8395, 0.3404], ["C", "4c", 0.1848, 0.4372, 0.5926], ["O", "4c", 0.0135, 0.5136, 0.8016], ["O", "4c", 0.0852, 0.7637, 0.9317], ["O", "4c", 0.125, 0.209, 0.9474]], "relaxed_in": "r²SCAN+rVV10", "starting_structure": "a measured one from the Crystallography Open Database"}, "values": {"electron_mass_mₑ": 36, "electron_masses_by_direction_mₑ": {"along b": 13, "along a": "over 50", "normal to the ab plane": "over 50"}, "electron_density_of_states_mass_mₑ": 13, "effective_density_of_conduction_states_at_300_K_per_cm3": 1.1e+21, "conduction_bottom_at": "zone-boundary point k = (0.5, 0.5, −0.5)", "distance_to_the_next_conduction_band_of_its_spin_eV": 0.17, "distance_to_the_conduction_bottom_of_the_other_spin_eV": 0.75, "hole_mass_mₑ": 6.9, "hole_masses_by_direction_mₑ": {"along b": 3.5, "along a": 6.9, "normal to the ab plane": "over 50"}, "hole_density_of_states_mass_mₑ": 3.5, "effective_density_of_valence_states_at_300_K_per_cm3": 1.6e+20, "valence_top_at": "zone-boundary point k = (1, 0, −0.5)", "distance_to_the_next_valence_band_of_its_spin_eV": 0.52, "distance_to_the_valence_top_of_the_other_spin_eV": 0.39}, "ground_state": {"method": "r²SCAN+rVV10", "program": "dft", "energy_above_hull_meV_per_atom": 65, "magnetic_order": "ferromagnetic", "kind_of_order_is_decided_in_this_method": false}, "notes_on_the_results": {"notes": ["Electrons, whose edge lies at the zone-boundary point k = (0.5, 0.5, −0.5): 13.2 mₑ along b, 140 along a and 8000 normal to the ab plane, with a harmonic mean of 36.3. Their density-of-states mass, that of one band with both spins which would hold as many carriers as all their valleys do, is 12.7 mₑ. At the edge's own wavevector, the next band of its spin lies 0.25 eV higher. Among the states within 0.1 eV of the edge, that vertical distance falls to about 0.17 eV. The other spin's edge lies about 0.75 eV higher.", "Holes, whose edge lies at the zone-boundary point k = (1, 0, −0.5): 3.51 mₑ along b, 6.91 along a and 160 normal to the ab plane, with a harmonic mean of 6.89. Their density-of-states mass, that of one band with both spins which would hold as many carriers as all their valleys do, is 3.47 mₑ. At the edge's own wavevector, the next band of its spin lies 0.60 eV lower. Among the states within 0.1 eV of the edge, that vertical distance falls to about 0.52 eV. The other spin's edge lies about 0.39 eV lower.", "HSE06 puts the conduction bottom near k = (0.2, 0.45, −0.51), so the electrons' masses may differ from these.", "The gap of these bands, 3.21 eV, is well under HSE06's, 5.56, but HSE06 can overstate the gaps of such compounds, so either may be the nearer.", "The remaining notes are on the crystal's structure and ground state.", "Its volume ends 5% smaller than in the measured structure from which it began. The calculation leaves out thermal and zero-point expansion.", "The magnetic order is undecided, since the lowest states are too close to rank with confidence.", "The gap depends on the order: in r²SCAN+rVV10 and on the same k-points, another state, with opposed spins and no net moment, has a gap that is 0.06 eV wider."], "on_the_method": {"known_error": "We have no test on magnets or on crystals of molecules or on bands as narrow as its electrons' and holes', whose masses depend strongly on the functional, and whose real carriers often hop as small polarons."}}, "run_times": {"this_property": ["r²SCAN+rVV10 single point with band energies, 4 runs (43 atoms, 120 k-points, spin-polarised): from 24 s (bands at 44 k-points) to 2.4 min (bands at 320 k-points) on 16 vCPUs (AMD EPYC), summing to 6.3 min.", "BoltzTraP2, band interpolation and Boltzmann transport (43 atoms, 4 bands, 121 irreducible k-points): 2 s on 4 vCPUs (Intel Xeon).", "Together these used 1.7 vCPU-hours."]}}